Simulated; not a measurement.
{"formula": "C8H4F4N2O", "space_group": "P-1", "property": "refractive index and optical absorption", "method": {"name": "r²SCAN+rVV10 by independent particles, moved to HSE06's gap, without excitons, local fields, phonons or spin–orbit coupling", "program": "dft", "known_error": "In our tests on three crystals of molecules or rare-gas atoms the refractive index was 6 to 9% too high, partly because their relaxed cells are denser than the measured ones."}, "notes": ["Local fields, which are strong in a molecule or a molecular ion, would lower the index most along its bonds, and can halve the birefringence, though they hardly changed a carbonate's.", "The onsets rest on HSE06's gap, which is too narrow in such crystals, and leave out excitons, which lower a real edge and so take back much of that error, or reverse it. In our two tests, that gap lay 0.3 and 0.4 eV above the measured edge of absorption.", "The remaining notes are on the crystal's structure and ground state.", "In a crystal of molecules, the gap in r²SCAN+rVV10 was typically 35 to 45% narrower than by G₀W₀ in our tests."], "caution": "The crystal's structure or ground state is in some doubt; see the notes after the results.", "structure": {"cell": {"a": 4.414, "b": 8.324, "c": 11.36, "alpha": 109.97, "beta": 97.22, "gamma": 99.6}, "sites": [["C", "2i", 0.0452, 0.3068, 0.3631], ["C", "2i", 0.073, 0.0015, 0.6695], ["C", "2i", 0.1155, 0.1664, 0.3927], ["C", "2i", 0.2136, 0.7181, 0.7294], ["C", "2i", 0.2298, 0.8758, 0.0858], ["C", "2i", 0.3337, 0.0261, 0.7609], ["C", "2i", 0.4097, 0.6514, 0.16], ["C", "2i", 0.4014, 0.8842, 0.7912], ["H", "2i", 0.1901, 0.5706, 0.0971], ["H", "2i", 0.2164, 0.124, 0.0732], ["H", "2i", 0.4102, 0.6507, 0.2558], ["H", "2i", 0.3959, 0.4007, 0.8765], ["O", "2i", 0.0031, 0.2235, 0.9938], ["N", "2i", 0.3319, 0.0526, 0.1153], ["N", "2i", 0.4358, 0.8283, 0.1626], ["F", "2i", -0.0075, 0.1347, 0.6418], ["F", "2i", 0.2296, 0.4666, 0.4223], ["F", "2i", 0.2771, 0.582, 0.7568], ["F", "2i", 0.3714, 0.1925, 0.4793]], "relaxed_in": "r²SCAN+rVV10", "starting_structure": "a measured one from the Crystallography Open Database"}, "values": {"refractive_index_at_long_wavelengths": 1.73, "electronic_permittivity": 2.98, "refractive_index_at_589_nm": 1.77, "refractive_index_at_589_nm_by_polarisation": {"at 39° from c": 1.44, "at 13° from b": 1.82, "at 49° from a": 2.0}, "birefringence_at_long_wavelengths": 0.5, "birefringence_at_589_nm": 0.56, "abbe_number": 23, "onset_of_direct_absorption_at_1_per_μm_eV": 4.92, "onset_above_band_gap_eV": 0.32, "onset_of_direct_absorption_at_10_per_μm_eV": 4.97, "direct_absorption_at_589_nm_per_μm": 0, "efficiency_of_an_ideal_solar_cell_0.5_μm_thick_by_direct_absorption_percent": 0.0}, "ground_state": {"method": "r²SCAN+rVV10", "program": "dft", "energy_above_hull_meV_per_atom": 274, "magnetic_order": "none"}, "notes_on_the_results": {"notes": ["Every transition is moved up by 0.89 eV, which makes the least direct gap 4.83 eV, as in HSE06. The band gap in HSE06 is 4.59 eV, and without phonons nothing is absorbed between the two.", "The transition across r²SCAN+rVV10's least direct gap, at Γ, is weak: its Kane energy 2|p|²/m is 0.03 eV, as a mean over polarisations. The first transition at that point whose mean Kane energy is 1 eV or more lies 0.52 eV higher.", "Some polarisation reaches 1 per μm at 4.91 eV, and at 5.18 eV all of them do, a spread of 0.27 eV. The first polarisation lies at 40° from a and the last at 33° from c, 87° apart.", "Up to 12 eV, the mean ε₂, smoothed by 0.1 eV, has 6 peaks, of which the lowest in energy and the most prominent are 6.7 at 5.7 eV, 4.5 at 6.1 eV, 0.57 at 8.0 eV and 1.7 at 9.3 eV.", "The remaining notes are on the crystal's structure and ground state.", "Its volume ends 9% smaller and its cell's a ends 12% shorter than in the measured structure from which it began. The calculation leaves out thermal and zero-point expansion."]}, "run_times": {"this_property": ["HSE06 single point with band energies (38 atoms, 20 k-points, bands at 7 k-points): 24 s on 16 vCPUs (AMD EPYC).", "r²SCAN+rVV10 single point with independent-particle optics (38 atoms, 60 k-points, 30-point k-mesh for the optics, 172 bands, k·p interpolation between the k-points): 31 s on 16 vCPUs (AMD EPYC).", "r²SCAN+rVV10 single point with independent-particle optics (38 atoms, 60 k-points, 1 k-point for the optics, 58 empty bands): 23 s on 16 vCPUs (AMD EPYC).", "Together these used 21 vCPU-minutes."]}}